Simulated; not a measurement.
{"formula": "Dy2W3O12", "space_group": "C2/c", "property": "band gap", "method": {"name": "HSE06, without phonons or spin–orbit coupling, but for the values that name the coupling", "program": "our DFT code"}, "notes": ["HSE06's band edges were sought on its k-mesh, at points where the ground state's bands lie at or near their edges, and where its own levels pointed to a narrower gap. So a place that symmetry doesn't fix is usually taken from those bands, and is only rough.", "Real 4f levels can lie within the gap, and absorb light below it.", "Coordinates of k are in the reciprocal axes of the conventional cell.", "The remaining notes are on the crystal's structure and ground state.", "Dy is calculated as trivalent, with its 4f electrons held in the core, so their moment and levels are left out. Its PAW file is pslibrary's, regenerated with an added f projector that was set by agreement with VASP.", "The ground state's values with spin–orbit coupling are our DFT code's without it, plus the changes that VASP finds in r²SCAN, since our DFT code can't add it with our PAW files that hold 4f electrons in the core."], "structure": {"cell": {"a": 7.581, "b": 11.285, "c": 11.287, "beta": 109.21}, "sites": [["Dy", "8f", 0.1658, 0.1232, 0.0922], ["W", "4e", 0, 0.8684, 0.25], ["W", "8f", 0.1467, 0.3913, 0.5534], ["O", "8f", 0.0527, 0.2817, 0.441], ["O", "8f", 0.0613, 0.4625, 0.9217], ["O", "8f", 0.1339, 0.048, 0.458], ["O", "8f", 0.1296, 0.2086, 0.8931], ["O", "8f", 0.1692, 0.0404, 0.7203], ["O", "8f", 0.2239, 0.3172, 0.7017]], "relaxed_in": "r²SCAN", "starting_structure": "a calculated one from the Materials Project"}, "values": {"band_gap_eV": 5.25, "gap_type": "indirect", "valence_top_at": "near k = (0.22, 1, 0.11)", "conduction_bottom_at": "Γ", "least_direct_gap_eV": 5.33, "least_direct_gap_at": "Γ", "band_gap_with_spin_orbit_eV": 5.2, "least_direct_gap_with_spin_orbit_eV": 5.27}, "ground_state": {"method": "r²SCAN", "program": "our DFT code", "energy_above_hull_meV_per_atom": 0, "band_gap_eV": 4.18, "band_gap_with_spin_orbit_eV": 4.13, "magnetic_order_without_4f_moments": "none"}, "notes_on_the_results": {"notes": ["The gap with spin–orbit coupling is HSE06's, less the 0.05 eV that the coupling takes from the gap in VASP's r²SCAN on this structure. That is only an estimate. The least direct gap with it is estimated in the same way. The coupling can't be added in our DFT code, since our PAW files with 4f electrons in the core are only scalar-relativistic."], "on_the_method": {"known_error": "In our tests on 35 oxides of early transition metals to which it gave over 4 eV, HSE06's gap was always wider than the measured one, mostly an edge of absorption, by 1.0 eV on average."}}, "run_times": {"this_property": ["Our DFT code, HSE06 single point with band energies (34 atoms, 12 k-points, bands at 7 k-points): 6.5 min on 16 vCPUs (AMD EPYC)."]}}